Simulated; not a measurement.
{"formula": "Y2NiPdO6", "space_group": "P2_1/c", "property": "phonon spectrum", "method": {"name": "harmonic phonons by finite displacements in r²SCAN+U", "program": "The DFT code for the forces and phonopy 4.13 for the interpolation, with our own scripts for the force constants and sums", "known_error": "In our tests of r²SCAN on magnetic insulators, mostly with a U, the highest optical frequency at Γ, without any longitudinal shift, was typically 1% from the measured one and at worst 35% (17 crystals), and the entropy, which lacks the spins' part, up to 22% too low (4)."}, "notes": ["The force constants are from frozen waves at 8 distinct wavevectors, on a superlattice that is at least 10 Å across.", "The LO–TO splitting is from Born charges and ε∞ found by perturbation theory with PBEsol+U, on the crystal as relaxed in PBEsol+U, with a U of 6.2 eV on Ni, so the longitudinal modes and the highest frequency are less sure than the rest.", "The optical frequencies at Γ are without the shift of the longitudinal modes.", "The sums over the modes are given whether or not the crystal survives to each temperature, and leave out anharmonicity, thermal expansion and the spins' part.", "An instability between the calculated wavevectors could be missed, as could a weak one to a uniform strain.", "The Debye temperature is that of a Debye spectrum with the same mean frequency, and can lie far from the usual one, which rests on the sound waves.", "The dispersion's lines are in the reciprocal axes of the conventional cell, and run from Γ up to the wave that doubles the primitive cell. A point with * is interpolated, which is least sure for the lowest branches, and can make a real mode imaginary. At ζ = 0 the longitudinal modes have their shift for that direction.", "Wavevectors q are in the reciprocal axes of the conventional cell.", "The remaining notes are on the crystal's structure and ground state.", "In our tests on oxides of divalent Mn or Ni, the gap in r²SCAN with a U was mostly too narrow, by up to 1.8 eV.", "r²SCAN+U can choose the wrong magnetic order, or give one to a crystal that really has none."], "structure": {"cell": {"a": 5.266, "b": 5.668, "c": 9.22, "beta": 124.71}, "sites": [["Y", "4e", 0.2261, 0.0774, 0.7492], ["Ni", "2a", 0, 0, 0], ["Pd", "2d", 0.5, 0, 0.5], ["O", "4e", 0.1304, 0.1909, 0.442], ["O", "4e", 0.2568, 0.6972, 0.4399], ["O", "4e", 0.371, 0.044, 0.2512]], "relaxed_in": "r²SCAN+U (U = 2.4 eV on Ni)", "starting_structure": "a calculated one from the Alexandria database"}, "values": {"has_imaginary_modes": false, "highest_frequency_cm-1": 646, "optical_frequencies_at_gamma_cm-1": [87, 132, 141, 142, 150, 150, 157, 166, 167, 177, 180, 185, 188, 208, 221, 236, 249, 251, 253, 264, 265, 274, 280, 281, 282, 301, 316, 319, 322, 330, 348, 398, 411, 413, 414, 436, 443, 460, 463, 466, 480, 483, 499, 510, 524, 544, 545, 551, 553, 560, 567, 570, 580, 583, 595, 597, 599], "highest_longitudinal_frequency_at_gamma_cm-1": 646, "frequencies_at_zone_boundary_cm-1": {"q = (0, 0, 1/2)": [67, 67, 82, 82, 117, 117, 143, 143, 152, 152, 170, 170, 186, 186, 190, 190, 226, 226, 229, 229, 248, 248, 264, 264, 274, 274, 286, 286, 309, 309, 324, 324, 363, 363, 389, 389, 409, 409, 443, 443, 463, 463, 479, 479, 499, 499, 516, 516, 546, 546, 554, 554, 566, 566, 569, 569, 599, 599, 631, 631], "q = (1/2, 0, 1/2)": [85, 85, 108, 108, 120, 120, 130, 130, 156, 156, 172, 172, 184, 184, 201, 201, 203, 203, 225, 225, 238, 238, 251, 251, 266, 266, 286, 286, 301, 301, 327, 327, 369, 369, 397, 397, 416, 416, 432, 432, 452, 452, 475, 475, 496, 496, 517, 517, 547, 547, 554, 554, 580, 580, 587, 587, 599, 599, 627, 627], "q = (0, 1/2, 1/2)": [92, 92, 93, 93, 119, 119, 131, 131, 167, 167, 170, 170, 202, 202, 205, 205, 219, 219, 223, 223, 230, 230, 238, 238, 248, 248, 269, 269, 317, 317, 351, 351, 357, 357, 382, 382, 422, 422, 441, 441, 460, 460, 469, 469, 512, 512, 516, 516, 543, 543, 548, 548, 557, 557, 578, 578, 604, 604, 646, 646], "q = (0, 1/2, 0)": [96, 96, 102, 102, 134, 134, 143, 143, 149, 149, 162, 162, 173, 173, 203, 203, 207, 207, 225, 225, 234, 234, 240, 240, 267, 267, 287, 287, 308, 308, 341, 341, 345, 345, 404, 404, 408, 408, 447, 447, 458, 458, 472, 472, 506, 506, 519, 519, 545, 545, 556, 556, 567, 567, 586, 586, 596, 596, 631, 631], "q = (1/2, 1/2, 0)": [102, 102, 109, 109, 117, 117, 124, 124, 161, 161, 164, 164, 182, 182, 189, 189, 203, 203, 218, 218, 231, 231, 246, 246, 255, 255, 267, 267, 341, 341, 353, 353, 357, 357, 390, 390, 416, 416, 426, 426, 456, 456, 478, 478, 488, 488, 509, 509, 547, 547, 560, 560, 573, 573, 586, 586, 606, 606, 614, 614], "q = (1/2, 1/2, 1/2)": [102, 102, 109, 109, 120, 120, 128, 128, 152, 152, 161, 161, 187, 187, 193, 193, 200, 200, 213, 213, 227, 227, 242, 242, 255, 255, 286, 286, 324, 324, 350, 350, 365, 365, 404, 404, 411, 411, 440, 440, 448, 448, 478, 478, 499, 499, 501, 501, 554, 554, 558, 558, 576, 576, 591, 591, 596, 596, 600, 600], "q = (1/2, 0, 0)": [107, 110, 111, 111, 120, 130, 132, 133, 145, 146, 147, 150, 201, 204, 204, 212, 214, 214, 221, 224, 229, 236, 236, 236, 245, 267, 277, 291, 291, 317, 333, 339, 357, 369, 387, 399, 406, 424, 430, 437, 447, 464, 476, 478, 496, 499, 513, 533, 539, 547, 554, 558, 563, 572, 577, 579, 602, 604, 637, 643]}, "dispersion_cm-1": {"(ζ, 0, 0)": {"ζ = 0": [0, 0, 0, 87, 132, 141, 142, 150, 151, 157, 166, 167, 177, 181, 188, 208, 210, 221, 236, 251, 251, 264, 265, 273, 274, 281, 282, 286, 312, 316, 319, 322, 330, 348, 398, 411, 413, 414, 436, 443, 460, 463, 466, 480, 499, 510, 523, 524, 544, 545, 551, 553, 560, 570, 573, 583, 595, 597, 599, 634], "ζ = 1/4*": [69, 70, 97, 115, 119, 120, 127, 146, 150, 152, 160, 175, 185, 187, 193, 195, 211, 218, 224, 237, 238, 248, 255, 262, 263, 276, 283, 285, 303, 310, 326, 332, 353, 362, 389, 407, 408, 410, 440, 440, 455, 464, 469, 477, 492, 515, 516, 521, 539, 545, 554, 556, 566, 572, 578, 581, 596, 600, 620, 638], "ζ = 1/2": [107, 110, 111, 111, 120, 130, 132, 133, 145, 146, 147, 150, 201, 204, 204, 212, 214, 214, 221, 224, 229, 236, 236, 236, 245, 267, 277, 291, 291, 317, 333, 339, 357, 369, 387, 399, 406, 424, 430, 437, 447, 464, 476, 478, 496, 499, 513, 533, 539, 547, 554, 558, 563, 572, 577, 579, 602, 604, 637, 643]}, "(0, ζ, 0)": {"ζ = 0": [0, 0, 0, 87, 132, 141, 143, 150, 150, 157, 166, 167, 177, 180, 185, 188, 216, 221, 239, 249, 252, 253, 265, 274, 275, 280, 282, 289, 301, 316, 319, 327, 330, 348, 411, 413, 414, 417, 440, 443, 459, 463, 466, 483, 483, 510, 511, 524, 544, 545, 553, 560, 567, 570, 580, 583, 592, 595, 597, 646], "ζ = 1/4*": [54, 56, 93, 97, 129, 133, 140, 145, 147, 154, 167, 171, 172, 186, 188, 195, 204, 205, 237, 238, 245, 248, 250, 259, 265, 280, 280, 300, 301, 305, 334, 336, 338, 347, 402, 407, 411, 418, 435, 454, 456, 463, 471, 479, 485, 513, 515, 523, 546, 546, 553, 555, 561, 572, 580, 589, 591, 601, 610, 642], "ζ = 1/2": [96, 96, 102, 102, 134, 134, 143, 143, 149, 149, 162, 162, 173, 173, 203, 203, 207, 207, 225, 225, 234, 234, 240, 240, 267, 267, 287, 287, 308, 308, 341, 341, 345, 345, 404, 404, 408, 408, 447, 447, 458, 458, 472, 472, 506, 506, 519, 519, 545, 545, 556, 556, 567, 567, 586, 586, 596, 596, 631, 631]}, "(0, 0, ζ)": {"ζ = 0": [0, 0, 0, 87, 132, 141, 142, 150, 155, 157, 166, 167, 177, 184, 188, 208, 210, 221, 236, 249, 251, 264, 265, 265, 274, 281, 282, 300, 305, 316, 321, 322, 330, 348, 398, 411, 413, 414, 436, 443, 463, 466, 470, 480, 499, 500, 510, 524, 544, 546, 551, 553, 560, 568, 570, 583, 595, 597, 599, 640], "ζ = 1/4*": [34, 42, 70, 88, 119, 125, 132, 152, 160, 160, 167, 172, 177, 182, 197, 204, 208, 223, 229, 244, 249, 256, 264, 268, 272, 276, 279, 297, 311, 316, 317, 321, 346, 357, 393, 402, 410, 413, 439, 443, 463, 465, 473, 482, 498, 501, 512, 522, 544, 549, 550, 554, 562, 567, 568, 579, 594, 598, 616, 639], "ζ = 1/2": [67, 67, 82, 82, 117, 117, 143, 143, 152, 152, 170, 170, 186, 186, 190, 190, 226, 226, 229, 229, 248, 248, 264, 264, 274, 274, 286, 286, 309, 309, 324, 324, 363, 363, 389, 389, 409, 409, 443, 443, 463, 463, 479, 479, 499, 499, 516, 516, 546, 546, 554, 554, 566, 566, 569, 569, 599, 599, 631, 631]}}, "density_of_states": {"bin_width_cm-1": 40, "percent_of_modes": [0, 1, 6, 9, 9, 10, 10, 4, 6, 4, 6, 8, 6, 7, 8, 5, 0]}, "mean_frequency_cm-1": 343, "mean_frequency_by_element_cm-1": {"Y": 180, "Ni": 232, "Pd": 266, "O": 429}, "debye_temperature_of_the_mean_frequency_K": 658, "widest_gap_cm-1": 11, "branch_groups": [{"branches": 34, "range_cm-1": [0, 371], "kinetic_energy_percent": {"O": 35, "Y": 34, "Ni": 17, "Pd": 14}}, {"branches": 26, "range_cm-1": [382, 646], "kinetic_energy_percent": {"O": 92}}], "zero_point_energy_meV_per_atom": 63.8, "vibrational_free_energy_meV_per_atom": {"50 K": 64, "100 K": 62, "200 K": 54, "298 K": 38, "600 K": -48, "1000 K": -217}, "vibrational_entropy_J_per_K_mol_atoms": {"50 K": 0.9, "100 K": 4.2, "200 K": 12.1, "298 K": 19.1, "600 K": 34.3, "1000 K": 46.5}, "isochoric_heat_capacity_J_per_K_mol_atoms": {"50 K": 2.4, "100 K": 7.6, "200 K": 15.4, "298 K": 19.5, "600 K": 23.3, "1000 K": 24.3}, "isochoric_specific_heat_at_298_K_J_per_g_K": 0.444, "mean_on_site_force_constant_N_per_m": {"Y": 209, "Ni": 211, "Pd": 589, "O": 192}, "rms_displacement_along_one_axis_at_298_K_Å": {"Y": 0.068, "Ni": 0.064, "Pd": 0.052, "O": 0.077}, "rms_displacement_along_one_axis_at_0_K_Å": {"Y": 0.036, "Ni": 0.038, "Pd": 0.029, "O": 0.055}, "rms_displacement_by_axis_at_298_K_Å": {"Y": {"a": 0.069, "b": 0.061, "c": 0.071}, "Ni": {"a": 0.065, "b": 0.064, "c": 0.062}, "Pd": {"a": 0.054, "b": 0.051, "c": 0.053}, "O": {"a": 0.077, "b": 0.074, "c": 0.079}}}, "ground_state": {"method": "r²SCAN+U", "program": "dft", "energy_above_hull_meV_per_atom": 4, "magnetic_order": "antiferromagnetic"}, "notes_on_the_results": {"notes": ["The zone's boundary is listed only where a wave doubles the cell. The softest mode there has 44% of its kinetic energy on Y, 23% on Pd, 22% on O and 12% on Ni, and moves the atoms mostly along a.", "The forces are those of its calculated antiferromagnetic order at 0 K."]}, "run_times": {"this_property": ["r²SCAN+U single point, 146 runs (spin-polarised): from 46 s (40 atoms, 64 k-points) to 3.9 min (80 atoms, 32 k-points) on 16 vCPUs (AMD EPYC), summing to 5.9 h.", "PBEsol+U single point, 2 runs (40 atoms, spin-polarised): 15 s (24 k-points) and 28 s (96 k-points) on 16 vCPUs (AMD EPYC).", "PBEsol+U relaxation (40 atoms, 24 k-points, spin-polarised, 6 steps): 29 s on 16 vCPUs (AMD EPYC).", "PBEsol+U single point with band energies, 3 runs (40 atoms, 96 k-points, spin-polarised): from 44 s (bands at 10 k-points) to 65 s (bands at 72 k-points) on 16 vCPUs (AMD EPYC), summing to 2.8 min.", "PBEsol+U DFPT permittivity and Born charges with their ground state (40 atoms, 36 k-points, further k-points of its own for the field's response, spin-polarised): 4.7 min on 16 vCPUs (AMD EPYC).", "phonopy, phonon spectrum and thermal properties from given force constants (20 atoms): 14 s on 4 vCPUs (Intel Xeon).", "phonopy, phonon density of states from given force constants (20 atoms): 5 s on 4 vCPUs (Intel Xeon).", "phonopy, phonon dispersion from given force constants (20 atoms): 2 s on 4 vCPUs (Intel Xeon).", "Together these used 97 vCPU-hours."]}}